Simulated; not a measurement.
{"formula": "Al2CO", "space_group": "I-42d", "property": "band gap", "method": {"name": "HSE06, without phonons or spin–orbit coupling, but for the values that name the coupling", "program": "dft", "known_error": "In our tests on 150 semiconductors to which it gave 1 to 4 eV, HSE06 missed the measured gap by 0.3 eV on average, and was up to about 1 eV too narrow in ionic ones."}, "notes": ["HSE06's band edges were sought on its k-mesh, at points where the ground state's bands lie at or near their edges, and where its own levels pointed to a narrower gap. So a place that symmetry doesn't fix is usually taken from those bands, and is only rough.", "Coordinates of k are in the reciprocal axes of the conventional cell."], "values": {"band_gap_eV": 2.84, "gap_type": "indirect", "valence_top_at": "near k = (0.33, 0.33, 0)", "conduction_bottom_at": "near k = (0, 0, 0.89)", "least_direct_gap_eV": 3.28, "least_direct_gap_at": "near k = (0, 0, 0.89)", "band_gap_with_spin_orbit_eV": 2.84}, "structure": {"cell": {"a": 4.413, "c": 9.179}, "sites": [["Al", "8d", 0.2392, 0.25, 0.125], ["C", "4a", 0, 0, 0], ["O", "4b", 0, 0, 0.5]], "relaxed_in": "r²SCAN", "starting_structure": "a calculated one from the Alexandria database"}, "ground_state": {"method": "r²SCAN", "program": "dft", "energy_above_hull_meV_per_atom": 102, "band_gap_eV": 2.32, "magnetic_order": "none"}, "notes_on_the_results": {"notes": ["Spin–orbit coupling doesn't change the gap in r²SCAN on this structure, and so is taken not to change HSE06's.", "The remaining notes are on the crystal's structure and ground state.", "Another structure of this formula, one from the Materials Project in space group Pna2_1, lies 20 meV per atom below the crystal."]}, "run_times": {"this_property": ["HSE06 single point with band energies (8 atoms, 5×5×5 k-mesh, bands at 6 k-points): 10 s on 16 vCPUs (AMD EPYC).", "r²SCAN+SOC single point with band energies (8 atoms, 5×5×5 k-mesh, with a search for the band edges over many further k-points): 6 s on 16 vCPUs (AMD EPYC).", "Together these used 4.3 vCPU-minutes.", "Of these, the runs added for a study of the band edges with spin–orbit coupling (methods run: r²SCAN+SOC) used 96 vCPU-seconds.", "A calculation may also rest on runs that weren't added for it."]}}